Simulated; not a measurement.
{"formula": "HfRh", "space_group": "Pm-3m", "property": "relaxed structure and ground state", "method": {"name": "optB86b-vdW", "program": "VASP 6.6.1", "in_general": "The crystal is relaxed with density functional theory in VASP, a plane-wave PAW code, using optB86b-vdW, a nonlocal van der Waals functional, with spin. DFT starts from a learned potential's guess (PET-MAD or PET-OMat) where that lies near the starting structure, and from the starting structure too where the guess goes far. A few collinear magnetic orders are tried wherever a moment survives, and the relaxation keeps the starting symmetry unless such an order lowers it. All this is at 0 K, for perfectly ordered crystals, without zero-point energy, spin–orbit coupling or a Hubbard U. VASP gives the energies, forces and stresses, and our own optimiser moves the atoms and the cell, with the stress corrected for the finite cutoff."}, "structure": {"cell": {"a": 3.245}, "sites": [["Hf", "1a", 0, 0, 0], ["Rh", "1b", 0.5, 0.5, 0.5]], "relaxed_in": "optB86b-vdW", "starting_structure": "a measured one from the Crystallography Open Database", "before_relaxation": {"space_group": "Pm-3m", "cell": {"a": 3.227}, "sites": [["Hf", "1a", 0, 0, 0], ["Rh", "1b", 0.5, 0.5, 0.5]]}}, "values": {"volume_Å3_per_atom": 17.08, "density_g_per_cm3": 13.68, "formation_energy_eV_per_atom": -0.842, "band_gap_eV": 0.0, "magnetic_order": "none"}, "measured": ["Measured at an unlisted temperature: a = 3.227 Å (Zeitschrift für Metallkunde 55, 704, 1964; COD 1522742). The relaxed volume is 1.7% larger."], "notes_on_the_results": {"notes": ["Relaxed HfRh: space group Pm-3m, 2 atoms in the primitive cell, 17.08 Å³ per atom, 13.68 g/cm³", "Neighbours: Hf has 8 Rh at 2.81 Å and 6 Hf at 3.24 Å. Rh has 8 Hf at 2.81 Å and 6 Rh at 3.24 Å.", "Formation energy: −0.842 eV per atom, from hcp Hf (space group P6_3/mmc) and fcc Rh (space group Fm-3m).", "Magnetism: no moments. No lower state came from starting with parallel or opposed spins.", "Band gap (optB86b-vdW): none, so it is a metal. The density of states at the Fermi level, averaged over about 0.1 eV, is 0.93 per eV per atom."]}, "run_times": {"this_calculation": ["VASP, optB86b-vdW single point, 7 runs (light settings): from 15 s (2 atoms, 1,024 k-points) to 61 s (4 atoms, 512 k-points, spin-polarised) on 16 vCPUs, summing to 4.2 min.", "The learned potential PET-OMat, finite-difference Hessian to precondition DFT's relaxation, 2 runs (2 atoms): 8 s each on 4 vCPUs (AMD EPYC).", "VASP, optB86b-vdW relaxation, 2 runs (2 atoms, 3 steps): 41 s (3,456 k-points) and 46 s (1,372 k-points) on 16 vCPUs (AMD EPYC).", "VASP, optB86b-vdW single point with band energies (2 atoms, 1,372 k-points, bands at 140 k-points): 14 s on 16 vCPUs (AMD EPYC).", "Together these used 95 vCPU-minutes."]}}